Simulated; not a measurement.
{"formula": "Y3Co4Ga2", "space_group": "C2/m", "property": "electric field gradients and quadrupole couplings", "method": {"name": "r²SCAN", "program": "dft", "known_error": "In our tests on 74 crystals, none a known magnet or with a U, 83 quadrupole couplings lay typically 10% from the measured ones, but small ones can be far off, and in four salts with nearly degenerate d orbitals Fe's Mössbauer splittings were mostly 1.6 to 3 times too large."}, "notes": ["The gradients are for atoms at rest. Vzz is the tensor's principal value of largest size. A coupling is the size of eQVzz/h, for the isotope's tabulated quadrupole moment Q (Stone, IAEA, INDC(NDS)-0833, 2021). A site's number counts its element's sites in the structure's order.", "The gradients are those of the magnetic state, whose order, uneven filling of the orbitals or slight distortion can give a site a gradient or an asymmetry that the structure's symmetry forbids. Where it makes a site's atoms differ, the largest is given. An NQR line leaves out the hyperfine field of that order, which would split it.", "The remaining notes are on the crystal's structure and ground state.", "r²SCAN puts the magnetic metals Cr, Fe and Co too low in energy beside many of their compounds, so one that has been made can seem unstable, most of all where that element is among its competing phases.", "r²SCAN can give a metal moments that are too large, or that the real one lacks, and can choose the wrong order."], "structure": {"cell": {"a": 10.064, "b": 4.17, "c": 8.02, "beta": 102.08}, "sites": [["Y", "2a", 0, 0, 0], ["Y", "4i", 0.3762, 0, 0.6189], ["Co", "4i", 0.082, 0, 0.6294], ["Co", "4i", 0.2449, 0, 0.9215], ["Ga", "4i", 0.3211, 0, 0.2297]], "relaxed_in": "r²SCAN", "starting_structure": "a calculated one from the Open Quantum Materials Database"}, "values": {"sites": {"Y1": {"Vzz_1e21_V_per_m2": -10.1, "asymmetry": 0.04}, "Y2": {"Vzz_1e21_V_per_m2": 7.31, "asymmetry": 0.72}, "Co1": {"Vzz_1e21_V_per_m2": -3.7, "asymmetry": 0.21, "isotope": "59Co", "quadrupole_coupling_size_MHz": 37.5, "highest_NQR_line_MHz": 8.01}, "Co2": {"Vzz_1e21_V_per_m2": 5.41, "asymmetry": 0.12, "isotope": "59Co", "quadrupole_coupling_size_MHz": 55.0, "highest_NQR_line_MHz": 11.8}, "Ga": {"Vzz_1e21_V_per_m2": 9.56, "asymmetry": 0.21, "Vzz_axis": "at 76° to its shortest bond (to Co)", "isotope": "69Ga", "quadrupole_coupling_size_MHz": 39.5, "highest_NQR_line_MHz": 19.9}}}, "ground_state": {"method": "r²SCAN", "program": "dft", "energy_above_hull_meV_per_atom": 94, "magnetic_order": "ferromagnetic"}, "notes_on_the_results": {"notes": ["By Löwdin's projections, Ga's p orbital along the axis of Vzz holds 0.94 electrons, and the two across it 0.99 each on average. These counts move charge from anions to cations, so they compare only between sites with like neighbours, and to about 0.03 electron. In our tests an imbalance of under 0.2 electron followed the gradient poorly.", "At Y1, Y2, Co1 and Co2, a coarser mesh of k-points may change the gradient by up to a quarter, or by 0.04 × 10²¹ V/m² where it is small."]}, "run_times": {"this_property": ["r²SCAN single point with electric field gradients, 2 runs (9 atoms, spin-polarised): 57 s (1,280 k-points) and 3.0 min (2,400 k-points) on 16 vCPUs (AMD EPYC).", "r²SCAN single point (9 atoms, 576 k-points, spin-polarised): 58 s on 16 vCPUs (AMD EPYC).", "Together these used 78 vCPU-minutes."]}}